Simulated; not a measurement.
{"material": "amorphous SiO₂/largely crystalline HfO₂ with an oxide layer of 50% Ra and 50% Th", "family": "dipole layers between amorphous silica and largely crystalline hafnia", "design": {"dopant": "Ra", "codopant": "Th", "share": 50}, "added_cations_1e14_per_cm2": {"Ra": 3.63, "Th": 3.63}, "method": "Learned potentials made this structure. NEP89 quenched the two films, and PET-MAD relaxed them, and then, with every mass set to 25 u, melted the middle of the stack at 5000 K, held it at 3200 K for 4.5 ps, cooled it to 1400 K in 9 ps and then to 100 K, and relaxed it. r²SCAN at 500 eV (PAW, Γ point, dipole correction) then relaxed it for up to 12 steps, towards 0.12 eV/Å. Atoms tagged 0 stayed where the potentials put them, and those tagged 2 moved as one body. The undoped stacks' and crystalline oxides' values were calculated beforehand in the DFT code, with the same PAW files. A threshold shift is the vacuum step of a blank, which is the same stack with a layer of HfO₂, less this stack's.", "check_against_measurements": "This method missed its check: for six elements, differences between mean shifts were 0.32 V off, where 0.25 was allowed and predicting no change gives 0.44. That supports a large change's direction, and not its size. The other quantities are unchecked. No measured shift was compared for Ra. No measured shift was compared for Th.", "limits": "There is no silicon channel, gate metal or fixed charge, and the layer was put at the interface by hand. The potentials have no explicit long-range electrostatics. PET-MAD's energies favour large dipoles more than r²SCAN's do, so it probably exaggerates differences between layers. The slab's free faces can set its gap. The melt's height is fixed by an assumed volume for each oxide, which the added thickness mostly repeats.", "note": "This is one small glass. Its step scatters from glass to glass by 0.6 to 1.2 V, depending on the layer, so only the mean of many is a prediction. A state's shares are as the DFT code divides it among the atoms, and another division would give other shares.", "zero_of_the_shifts": "The blank only adds HfO₂ to HfO₂, which should shift nothing, yet its vacuum step lies 0.26 ± 0.05 V from that of the stack with no layer, for an unknown cause. So the zero of these shifts is unsure by about that much, and those from the blank were mostly more negative than the measured ones.", "threshold_shift_of_all_cells_V": {"mean": -0.759, "standard_error": 0.076, "cells": 128, "mean_from_the_stack_with_no_layer": -0.494}, "r2SCAN": {"vacuum_step_hafnia_less_silica_eV": -1.209, "slab_gap_eV": 3.772, "highest_filled_state_shares": {"O": 0.92, "Si": 0.01, "Hf": 0.01, "Th": 0.02, "Ra": 0.04}, "lowest_empty_state_shares": {"O": 0.51, "Si": 0.02, "Hf": 0.1, "Th": 0.35, "Ra": 0.03}, "threshold_shift_V": -0.451, "largest_force_left_eV_per_angstrom": 0.094, "dopants": {"Ra": {"effective_coordination_number": 6.14, "oxygen_bond_angstrom": 2.77, "share_of_its_oxygens_on_Si": 0.3, "share_of_its_oxygens_on_Hf": 0.7}, "Th": {"effective_coordination_number": 4.2, "oxygen_bond_angstrom": 2.221, "share_of_its_oxygens_on_Si": 0.5, "share_of_its_oxygens_on_Hf": 0.44}}, "Si_O_Si_bridges": 42, "oxygens_on_one_Si": 12, "O_O_bonds": 0}, "structure_from_the_learned_potentials": {"cell_angstrom": [10.5, 10.5, 30.0], "elements": "O O O O O O Si O O O O Si O Si O O O O O O Si Si O O O Si O O Si Si O O Si O O O Si Si O O O Si O Si O Si O O O O O Si Si Si O O Si Si O Si O Si O Si O O O Si O O O Si O Hf Hf O O Hf O Hf Hf O O Hf O O Hf O O O O O Hf Hf Hf O O O O O O Hf O Hf O O O Hf O Hf O Hf Hf Hf O O Hf O O O O O O Hf O O O O O O O O Hf O O O Hf Hf O O Hf Hf O O O O Th O Th O Ra O O O O O O O Th O Ra Th Ra Ra", "tags": "01110010100100101010101110010100001011001011010001100111001001001101110112221122112222222111111122212222122211122111112121111222112112212122211111111111111111111111", "positions_angstrom": [[5.513, 0.102, 5.702], [9.452, 0.834, 10.025], [0.572, 6.564, 13.153], [6.625, 7.104, 10.236], [1.048, 9.253, 6.465], [4.401, 6.578, 8.59], [4.348, 3.399, 9.843], [0.268, 1.223, 5.661], [2.234, 0.76, 13.39], [9.171, 1.807, 7.647], [7.974, 6.078, 5.533], [5.736, 1.254, 11.282], [6.774, 4.021, 6.511], [9.333, 6.546, 8.274], [8.029, 9.288, 15.189], [2.059, 8.61, 8.779], [8.614, 10.43, 12.711], [5.366, 3.629, 8.592], [9.162, 6.471, 9.868], [2.837, 3.448, 9.152], [5.253, 7.613, 9.499], [8.251, 4.642, 6.311], [4.451, 1.948, 10.571], [8.746, 8.937, 10.611], [6.904, 2.351, 11.295], [6.03, 10.327, 8.716], [4.247, 4.987, 6.548], [6.258, 0.065, 10.285], [10.263, 1.562, 8.799], [2.606, 8.602, 10.315], [8.074, 7.434, 7.72], [4.642, 2.486, 6.294], [9.298, 1.867, 6.027], [9.106, 3.44, 5.589], [5.004, 0.347, 15.439], [2.879, 0.58, 6.201], [5.452, 1.416, 14.22], [0.89, 7.629, 14.385], [4.71, 0.629, 8.175], [7.489, 8.835, 5.606], [2.71, 10.098, 10.924], [4.408, 0.924, 6.585], [10.333, 8.858, 14.229], [1.817, 0.599, 11.856], [7.22, 0.104, 7.662], [1.573, 6.178, 11.901], [5.75, 8.758, 8.479], [9.016, 5.047, 7.7], [2.831, 7.26, 6.645], [1.287, 4.812, 11.015], [9.058, 3.637, 12.42], [1.318, 0.357, 6.581], [1.547, 7.996, 7.372], [1.536, 3.389, 10.218], [2.992, 5.986, 12.606], [2.396, 8.175, 14.484], [7.268, 7.373, 6.286], [4.265, 6.544, 6.968], [5.702, 8.807, 17.24], [5.257, 3.793, 6.98], [1.049, 0.831, 8.118], [8.166, 7.456, 10.769], [5.643, 7.14, 6.326], [7.098, 10.354, 6.05], [1.717, 2.128, 11.239], [4.149, 8.108, 10.551], [0.276, 7.023, 7.654], [9.398, 10.284, 11.277], [4.852, 4.443, 10.997], [0.215, 3.037, 9.347], [8.124, 0.929, 5.389], [9.115, 10.016, 14.27], [9.326, 4.957, 20.856], [0.495, 1.808, 24.181], [0.496, 7.063, 24.179], [5.748, 2.961, 24.602], [3.462, 4.953, 18.666], [2.425, 3.076, 18.436], [9.249, 8.213, 24.604], [9.246, 9.648, 23.075], [0.408, 0.518, 20.451], [0.292, 3.309, 14.562], [2.241, 8.211, 24.605], [7.495, 7.064, 24.184], [7.495, 0.559, 22.594], [3.995, 0.559, 22.592], [2.246, 4.397, 23.082], [5.746, 8.212, 24.611], [9.246, 5.77, 24.552], [2.251, 1.824, 20.058], [5.766, 9.818, 20.99], [7.613, 4.978, 18.509], [5.535, 0.725, 17.449], [2.342, 8.492, 19.302], [7.53, 0.803, 20.511], [9.232, 9.902, 20.955], [7.499, 3.285, 22.787], [3.996, 5.81, 22.597], [0.499, 5.802, 22.599], [4.095, 10.064, 18.908], [0.497, 3.276, 22.79], [3.995, 7.061, 24.183], [5.743, 0.521, 24.549], [2.245, 9.646, 23.074], [2.894, 7.623, 17.326], [0.496, 8.526, 22.781], [2.248, 5.768, 24.553], [5.747, 4.401, 23.078], [8.31, 4.108, 15.48], [4.015, 0.808, 20.5], [0.523, 6.79, 15.772], [5.745, 9.649, 23.08], [9.249, 4.399, 23.081], [7.5, 5.651, 20.3], [4.352, 7.466, 19.631], [5.694, 4.895, 20.857], [1.716, 5.939, 17.209], [5.75, 1.785, 20.244], [2.244, 2.958, 24.61], [1.244, 1.976, 17.292], [3.996, 3.284, 22.793], [0.71, 7.083, 18.766], [2.324, 9.85, 20.951], [3.849, 5.738, 20.492], [7.122, 10.344, 18.769], [9.245, 0.518, 24.548], [3.997, 8.532, 22.794], [0.495, 0.552, 22.596], [8.218, 6.69, 12.143], [9.288, 1.737, 20.025], [7.495, 5.811, 22.6], [0.84, 4.562, 18.595], [8.829, 2.769, 14.186], [9.246, 2.96, 24.607], [5.744, 5.77, 24.552], [0.806, 9.833, 18.901], [7.496, 1.815, 24.177], [0.68, 5.693, 20.368], [7.495, 8.533, 22.793], [2.244, 0.516, 24.546], [3.995, 1.811, 24.178], [5.86, 8.686, 19.297], [7.422, 7.53, 19.69], [2.175, 7.071, 20.74], [6.944, 1.949, 14.354], [4.347, 2.666, 14.349], [4.292, 8.356, 15.582], [4.096, 2.128, 17.797], [4.546, 4.774, 13.337], [6.635, 4.81, 13.081], [8.209, 6.492, 14.603], [5.308, 0.691, 12.748], [0.421, 10.263, 11.766], [1.604, 7.521, 10.994], [2.213, 4.508, 20.959], [2.459, 4.278, 16.349], [5.093, 6.423, 14.954], [6.811, 2.067, 17.242], [7.585, 4.393, 11.16], [9.712, 0.917, 14.884], [5.611, 4.354, 17.037], [1.866, 2.132, 15.142], [9.225, 3.035, 17.687], [9.185, 8.84, 17.708]]}, "structure_after_r2SCAN": {"cell_angstrom": [10.5, 10.5, 30.0], "elements": "O O O O O O Si O O O O Si O Si O O O O O O Si Si O O O Si O O Si Si O O Si O O O Si Si O O O Si O Si O Si O O O O O Si Si Si O O Si Si O Si O Si O Si O O O Si O O O Si O Hf Hf O O Hf O Hf Hf O O Hf O O Hf O O O O O Hf Hf Hf O O O O O O Hf O Hf O O O Hf O Hf O Hf Hf Hf O O Hf O O O O O O Hf O O O O O O O O Hf O O O Hf Hf O O Hf Hf O O O O Th O Th O Ra O O O O O O O Th O Ra Th Ra Ra", "tags": "01110010100100101010101110010100001011001011010001100111001001001101110112221122112222222111111122212222122211122111112121111222112112212122211111111111111111111111", "positions_angstrom": [[5.513, 0.102, 5.702], [9.476, 0.818, 10.013], [0.614, 6.541, 13.133], [6.636, 7.103, 10.212], [1.048, 9.253, 6.465], [4.401, 6.578, 8.59], [4.356, 3.409, 9.858], [0.268, 1.223, 5.661], [2.34, 0.743, 13.315], [9.171, 1.807, 7.647], [7.974, 6.078, 5.533], [5.762, 1.24, 11.243], [6.774, 4.021, 6.511], [9.333, 6.546, 8.274], [7.956, 9.204, 15.027], [2.059, 8.61, 8.779], [8.698, 10.419, 12.69], [5.366, 3.629, 8.592], [9.18, 6.475, 9.861], [2.837, 3.448, 9.152], [5.259, 7.611, 9.499], [8.251, 4.642, 6.311], [4.462, 1.935, 10.557], [8.776, 8.925, 10.59], [6.93, 2.32, 11.254], [6.03, 10.327, 8.716], [4.247, 4.987, 6.548], [6.283, 0.04, 10.272], [10.263, 1.562, 8.799], [2.62, 8.607, 10.304], [8.074, 7.434, 7.72], [4.642, 2.486, 6.294], [9.298, 1.867, 6.027], [9.106, 3.44, 5.589], [5.126, 0.339, 15.38], [2.879, 0.58, 6.201], [5.605, 1.349, 14.128], [0.989, 7.593, 14.361], [4.71, 0.629, 8.175], [7.489, 8.835, 5.606], [2.757, 10.124, 10.848], [4.408, 0.924, 6.585], [10.36, 8.777, 14.312], [1.865, 0.598, 11.799], [7.22, 0.104, 7.662], [1.594, 6.183, 11.86], [5.75, 8.758, 8.479], [9.016, 5.047, 7.7], [2.831, 7.26, 6.645], [1.272, 4.827, 10.971], [9.144, 3.581, 12.367], [1.318, 0.357, 6.581], [1.547, 7.996, 7.372], [1.531, 3.398, 10.198], [3.039, 5.992, 12.491], [2.49, 8.161, 14.393], [7.268, 7.373, 6.286], [4.265, 6.544, 6.968], [6.008, 8.683, 17.015], [5.257, 3.793, 6.98], [1.049, 0.831, 8.118], [8.175, 7.452, 10.759], [5.643, 7.14, 6.326], [7.098, 10.354, 6.05], [1.714, 2.138, 11.224], [4.16, 8.106, 10.556], [0.276, 7.023, 7.654], [9.452, 10.258, 11.257], [4.864, 4.431, 11.012], [0.219, 3.04, 9.321], [8.124, 0.929, 5.389], [9.127, 9.954, 14.258], [9.81, 4.682, 20.62], [0.984, 1.475, 23.953], [0.985, 6.73, 23.951], [6.238, 2.628, 24.374], [3.916, 4.715, 18.378], [2.912, 2.875, 18.629], [9.739, 7.88, 24.376], [9.736, 9.315, 22.847], [0.893, 0.21, 20.243], [0.44, 3.16, 14.594], [2.73, 7.878, 24.377], [7.984, 6.732, 23.956], [7.984, 0.226, 22.366], [4.484, 0.226, 22.364], [2.735, 4.064, 22.854], [6.235, 7.88, 24.383], [9.735, 5.438, 24.324], [2.651, 1.511, 20.091], [6.245, 9.456, 20.766], [7.971, 4.564, 18.379], [5.968, 0.471, 17.336], [2.806, 8.218, 19.124], [8.041, 0.469, 20.297], [9.723, 9.551, 20.731], [7.988, 2.952, 22.559], [4.485, 5.477, 22.369], [0.988, 5.469, 22.371], [4.52, 9.763, 18.756], [0.986, 2.943, 22.562], [4.484, 6.728, 23.955], [6.232, 0.188, 24.321], [2.734, 9.313, 22.846], [3.252, 7.458, 17.134], [0.985, 8.193, 22.553], [2.738, 5.436, 24.325], [6.236, 4.069, 22.85], [8.472, 3.996, 15.414], [4.522, 0.547, 20.283], [0.736, 6.725, 15.759], [6.234, 9.316, 22.852], [9.739, 4.066, 22.853], [7.966, 5.36, 20.075], [4.824, 7.165, 19.379], [6.161, 4.62, 20.661], [2.141, 5.766, 16.932], [6.304, 1.475, 20.26], [2.733, 2.625, 24.382], [1.912, 1.982, 17.196], [4.485, 2.951, 22.565], [1.127, 6.894, 18.648], [2.79, 9.515, 20.762], [4.345, 5.458, 20.235], [7.56, 10.06, 18.56], [9.734, 0.185, 24.32], [4.486, 8.2, 22.566], [0.984, 0.219, 22.368], [8.197, 6.687, 12.125], [9.79, 1.41, 19.81], [7.984, 5.478, 22.372], [1.341, 4.386, 18.322], [8.974, 2.678, 14.124], [9.735, 2.628, 24.379], [6.233, 5.438, 24.324], [1.336, 9.619, 18.653], [7.985, 1.482, 23.949], [1.141, 5.449, 20.12], [7.984, 8.2, 22.565], [2.734, 0.183, 24.318], [4.484, 1.478, 23.95], [6.317, 8.398, 19.031], [7.868, 7.204, 19.346], [2.69, 6.74, 20.552], [7.086, 1.863, 14.239], [4.536, 2.604, 14.241], [4.496, 8.396, 15.393], [4.602, 1.854, 18.157], [4.558, 4.851, 13.429], [6.672, 4.697, 13.135], [8.271, 6.474, 14.595], [5.376, 0.599, 12.69], [0.484, 10.238, 11.72], [1.598, 7.548, 10.984], [2.704, 4.157, 20.642], [2.973, 4.558, 15.574], [5.35, 6.541, 14.762], [7.227, 1.784, 17.06], [7.585, 4.391, 11.218], [9.712, 0.812, 14.927], [6.076, 4.057, 16.728], [2.218, 2.225, 15.002], [9.683, 2.792, 17.486], [9.711, 8.584, 17.514]]}, "run_times": ["melt and quench of 2 cells with the learned potential PET-MAD, 64 runs (164 atoms): 2,146 to 8,077 s each on 4 vCPUs (AMD EPYC, Intel Xeon).", "r²SCAN relaxation, 128 runs (164 atoms): 296 to 2,464 s each on 16 vCPUs (AMD EPYC, Intel Xeon).", "HSE06 single point, 4 runs (164 atoms): 992 to 1,272 s each on 16 vCPUs (Intel Xeon)."]}